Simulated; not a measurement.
{"formula": "Sc2IrIn8", "space_group": "P4/mmm", "property": "relaxed structure and formation energy", "method": {"name": "r²SCAN", "program": "dft", "known_error": "On alloys and other crystals with few anions or none in our tests, it missed measured formation enthalpies by 0.05 eV per atom and volumes by 1.5% on average. Its competing phases and elements may have used any of our builds. Put on one zero, their energies agreed within 0.13 meV per atom in nine of ten, but about one magnetic run in fifty ended in another state."}, "notes": ["A learned potential took the relaxation's first steps, and DFT finished it. No distortion of lower symmetry was looked for, except any that an order of spins or orbitals brings, so the crystal may be unstable against one.", "The values with spin–orbit coupling rest on a further run, with no atom moved. All the others leave it out.", "The hull is built from a list of measured and predicted phases of these elements, in the same method. Most of those were relaxed by a learned potential and then loosely by DFT, which in a few left the potential's cell as it was.", "In our tests the cohesive energies of 22 transition metals missed by 0.4 eV per atom on average, and a compound carries its elements' errors in proportion.", "The states at the Fermi level are averaged over about 0.1 eV.", "A label such as In1 counts that element's sites, in the structure's order.", "The formation energy is relative to hcp Sc (ferromagnetic in r²SCAN, unlike the real metal; the moments lower that metal by about 40 meV per Sc atom), fcc Ir and tetragonal In.", "Our list of phases has no other structure of this formula, so none was compared."], "values": {"formation_energy_eV_per_atom": -0.395, "energy_above_hull_meV_per_atom": 0, "cohesive_energy_eV_per_atom": 3.52, "band_gap_eV": 0.0, "states_at_fermi_level_per_eV_per_atom": 0.37, "unenhanced_sommerfeld_coefficient_mJ_per_K2_per_mol_of_atoms": 0.88, "density_g_per_cm3": 8.15, "volume_Å3_per_atom": 22.23, "magnetic_order": "none", "formation_energy_with_spin_orbit_eV_per_atom": -0.397, "band_gap_with_spin_orbit_eV": 0.0, "states_at_fermi_level_with_spin_orbit_per_eV_per_atom": 0.37, "dimensions_of_bonding": 3, "is_polar": false, "nearest_neighbours_Å": {"Ir–In": 2.73, "In–In": 3.02, "Sc–In": 3.14}, "neighbours": {"Sc": "12 In (4 at 3.14, 4 at 3.19 and 4 at 3.22 Å)", "Ir": "8 In at 2.73 Å [cube]", "In1": "4 Sc at 3.19 Å and 8 In (4 at 3.19 and 4 at 3.22 Å) [cuboctahedron]", "In2": "8 In (4 at 3.13 and 4 at 3.19 Å) and 4 Sc at 3.22 Å [cuboctahedron]", "In3": "2 Ir at 2.73 Å (113° apart), 7 In (1 at 3.02, 2 at 3.13 and 4 at 3.22 Å) and 2 Sc at 3.14 Å"}, "shortest_distances_of_other_pairs_Å": {"Sc–Ir": 3.67}, "lowest_mixture_of_other_formulas": [{"formula": "ScIrIn5", "space_group": "P4/mmm", "share_of_atoms": 0.636, "formation_energy_eV_per_atom": -0.392, "structure_is_from": "Alexandria"}, {"formula": "ScIn3", "space_group": "Pm-3m", "share_of_atoms": 0.364, "formation_energy_eV_per_atom": -0.396, "structure_is_from": "the Materials Project"}], "energy_above_that_mixture_meV_per_atom": -1}, "structure": {"cell": {"a": 4.553, "c": 11.797}, "sites": [["Sc", "2g", 0, 0, 0.311], ["Ir", "1a", 0, 0, 0], ["In", "2e", 0, 0.5, 0.5], ["In", "2h", 0.5, 0.5, 0.31], ["In", "4i", 0, 0.5, 0.1279]], "relaxed_in": "r²SCAN", "before_relaxation": {"source": "a calculated one from the Alexandria database", "space_group": "P4/mmm", "cell": {"a": 4.598, "c": 11.853}, "sites": [["Sc", "2g", 0, 0, 0.3098], ["Ir", "1a", 0, 0, 0], ["In", "2e", 0, 0.5, 0.5], ["In", "2h", 0.5, 0.5, 0.3112], ["In", "4i", 0, 0.5, 0.1279]]}}, "notes_on_the_results": {"notes": ["The relaxed crystal is itself among the listed phases, one from Alexandria.", "No lower state came from starting with parallel or opposed spins."]}, "run_times": {"relaxation_and_ground_state": ["The learned potential PET-MAD, first guess at the structure, which DFT may not use (11 atoms): 13 s on 4 vCPUs (AMD EPYC).", "r²SCAN single point, 6 runs (11 atoms): from 10 s (128 k-points, light settings) to 23 s (128 k-points, spin-polarised, light settings) on 4 vCPUs (AMD EPYC), summing to 1.7 min.", "r²SCAN single point, 4 runs (22 atoms, 64 k-points, spin-polarised, light settings): 11 to 18 s each on 16 vCPUs (AMD EPYC), summing to 53 s.", "r²SCAN relaxation (11 atoms, 144 k-points, 4 steps): 8 s on 16 vCPUs (AMD EPYC).", "r²SCAN single point with band energies (11 atoms, 196 k-points, bands at 93 k-points): 9 s on 16 vCPUs (AMD EPYC).", "r²SCAN single point with density of states (11 atoms, 147 k-points, 1,176-point k-mesh for the density of states): 8 s on 16 vCPUs (AMD EPYC).", "r²SCAN+SOC single point with density of states (11 atoms, 147 k-points, 1,176-point k-mesh for the density of states): 31 s on 16 vCPUs (AMD EPYC).", "Together these used 37 vCPU-minutes."]}}